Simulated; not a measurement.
{"formula": "ZnGa2O4", "space_group": "Fd-3m", "property": "relaxed structure and ground state", "method": {"name": "HSEsol", "program": "dft", "in_general": "The crystal is relaxed with density functional theory in a plane-wave PAW code, using HSEsol, a hybrid of PBEsol with a quarter of exact exchange at short range, with spin. DFT starts from a learned potential's guess (PET-MAD or PET-OMat) where that lies near the starting structure, and from the starting structure too where the guess goes far. A few collinear magnetic orders are tried wherever a moment survives, and the relaxation keeps the starting symmetry unless such an order lowers it. All this is at 0 K, for perfectly ordered crystals, without zero-point energy, spin–orbit coupling, a Hubbard U or long-range dispersion forces. Here r²SCAN relaxes each crystal first and searches its magnetic orders. HSEsol then relaxes it again on a coarser k-mesh, and its energy is corrected to the usual mesh by the change that r²SCAN shows between the two. In HSE06, where we tested it, that leaves an error of about 2 meV per atom in an insulator, and up to 20 in a metal. Where both functionals give a crystal no moments and a gap of over 0.15 eV, and r²SCAN shows that the coarser mesh displaces its structure, that is corrected in the same way.", "caveats": ["HSEsol keeps HSE06's screening length, which HSE06's authors chose partly by its agreement with 13 solids' measured band gaps, and this crystal may have been among them."]}, "structure": {"origin_choice": 2, "cell": {"a": 8.263}, "sites": [["Zn", "8a", 0.125, 0.125, 0.125], ["Ga", "16d", 0.5, 0.5, 0.5], ["O", "32e", 0.2617, 0.2617, 0.2617]], "relaxed_in": "HSEsol", "starting_structure": "a calculated one from the Materials Project", "before_relaxation": {"space_group": "Fd-3m", "origin_choice": 2, "cell": {"a": 8.342}, "sites": [["Zn", "8a", 0.125, 0.125, 0.125], ["Ga", "16d", 0.5, 0.5, 0.5], ["O", "32e", 0.2615, 0.2615, 0.2615]]}}, "values": {"volume_Å3_per_atom": 10.08, "density_g_per_cm3": 6.33, "formation_energy_eV_per_atom": -1.981, "band_gap_eV": 4.5, "least_direct_gap_eV": 4.72, "magnetic_order": "none"}, "notes_on_the_results": {"notes": ["Relaxed ZnGa₂O₄: space group Fd-3m, 14 atoms in the primitive cell, 10.08 Å³ per atom, 6.33 g/cm³", "Neighbours: Zn has 4 O at 1.96 Å [ZnO₄ tetrahedron]. Ga has 6 O at 1.97 Å [GaO₆ octahedron, angles 84 to 96°]. O has 1 Zn at 1.96 Å and 3 Ga at 1.97 Å. The shortest Ga–Ga distance is 2.92 Å, Zn–Ga 3.43 Å and Zn–Zn 3.58 Å.", "Formation energy: −1.981 eV per atom, from hcp Zn (space group P6_3/mmc), α-Ga (space group Cmce) and O₂ molecules.", "Magnetism: no moments.", "r²SCAN had relaxed the crystal to 10.31 Å³ per atom.", "Band gap (HSEsol): 4.50 eV, indirect, from a point near k = (0.56, 0.56, 0) to Γ. The least direct gap is 4.72 eV, at Γ. On this structure r²SCAN's gap is 3.41 eV, and its least direct gap is 3.60 eV. Here k is in the reciprocal axes of the conventional cell."]}, "run_times": {"this_calculation": ["r²SCAN single point, 4 runs (14 atoms): from 3 s (3×3×3 k-mesh) to 11 s (4×4×4 k-mesh, spin-polarised) on 4 vCPUs (Intel Xeon), summing to 23 s.", "r²SCAN relaxation (14 atoms, 4×4×4 k-mesh, 4 steps): 6 s on 4 vCPUs (AMD EPYC).", "HSEsol relaxation (14 atoms, 3×3×3 k-mesh, 4 steps): 23 s on 16 vCPUs (Intel Xeon).", "r²SCAN single point with band energies, 2 runs (14 atoms, 4×4×4 k-mesh): 4 s (bands at 9 k-points) and 7 s (bands at 33 k-points) on 4 vCPUs (Intel Xeon).", "HSEsol single point with band energies (14 atoms, 4×4×4 k-mesh, bands at 1 k-point): 33 s on 16 vCPUs (Intel Xeon).", "Together these used 18 vCPU-minutes."]}}